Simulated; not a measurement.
{"formula": "C12H12N2OS", "space_group": "P2_1", "property": "relaxed structure and formation energy", "method": {"name": "r²SCAN+rVV10", "program": "dft", "known_error": "On molecular and organic crystals with hydrogen in our tests, none with a Hubbard U, it put 14 formation energies 0.1 eV per atom below their measured enthalpies, and made volumes 5% too small, on average. Its competing phases and elements may have used any of our builds. Put on one zero, their energies agreed within 0.13 meV per atom in nine of ten, but about one magnetic run in fifty ended in another state."}, "notes": ["The hull is built from a list of measured and predicted phases of these elements, in the same method. Most of those were relaxed by a learned potential and then loosely by DFT, which in a few left the potential's cell as it was.", "The formation energy leaves out zero-point energy, which matters with so much hydrogen, and in our tests those of compounds rich in N–H bonds lay 0.06 to 0.19 eV per atom below their measured enthalpies.", "The cohesive energy is relative to free atoms, and not to free molecules.", "An organic compound can lie far above the hull and still keep, since its bonds change only over high barriers.", "The groups are judged by their atoms' distances, and leave out bonds to metals.", "A label such as C1 counts that element's sites, in the structure's order.", "The formation energy is relative to graphite, H₂ molecules, O₂ molecules, N₂ molecules and orthorhombic S₈.", "Our list of phases has no other structure of this formula, so none was compared.", "In a crystal of molecules, the gap in r²SCAN+rVV10 was typically 35 to 45% narrower than by G₀W₀ in our tests."], "values": {"formation_energy_eV_per_atom": -0.102, "energy_above_hull_meV_per_atom": 183, "cohesive_energy_eV_per_atom": 4.96, "band_gap_eV": 3.3, "gap_is_direct": true, "least_direct_gap_eV": 3.3, "density_g_per_cm3": 1.45, "volume_Å3_per_atom": 9.53, "magnetic_order": "none", "covalent_groups_of_non_metals_per_formula_unit": {"C12H12N2OS": 1}, "dimensions_of_bonding": 0, "is_polar": true, "nearest_neighbours_Å": {"H–N": 1.02, "C–H": 1.08, "C–N": 1.33, "C–O": 1.33, "C–C": 1.38, "C–S": 1.67}, "neighbours": {"C1 and C4": "3 C at 1.38 to 1.49 Å", "C2, C7, C11 and C12": "1 H at 1.08 to 1.09 Å and 2 C at 1.39 to 1.41 Å (C–C–C 117 to 121°)", "C3": "1 H at 1.08 Å, 1 N at 1.37 Å and 1 C at 1.38 Å (N–C–C 110°)", "C5": "2 H at 1.09 Å (111° apart), 1 O at 1.46 Å and 1 C at 1.53 Å (O–C–C 104°)", "C6": "1 H at 1.09 Å, 1 N at 1.46 Å and 2 C at 1.53 and 1.54 Å", "C8": "2 H at 1.09 Å (106° apart) and 2 C at 1.49 and 1.54 Å (C–C–C 114°)", "C9": "1 N at 1.33 Å, 1 O at 1.33 Å (N–C–O 110°) and 1 S at 1.67 Å", "C10": "1 N at 1.37 Å and 2 C at 1.39 and 1.42 Å", "H1, H2, H4, H5, H6, H7, H8, H10, H11 and H12": "1 C at 1.08 to 1.09 Å", "H3": "1 N at 1.02 Å, facing 1 S at 2.62 Å (N–H···S 158°)", "H9": "1 N at 1.02 Å, facing 1 S at 2.40 Å (N–H···S 167°)", "O": "2 C at 1.33 and 1.46 Å (109° apart)", "N1 and N2": "1 H at 1.02 Å and 2 C at 1.33 to 1.46 Å (C–N–C 109 to 112°)", "S": "1 C at 1.67 Å"}, "lowest_mixture_of_other_formulas": [{"formula": "C", "share_of_atoms": 0.411}, {"formula": "(NH4)2S", "space_group": "Fm-3m", "share_of_atoms": 0.393, "formation_energy_eV_per_atom": -0.377, "structure_is_from": "OQMD"}, {"formula": "H2O", "space_group": "R-3", "share_of_atoms": 0.107, "formation_energy_eV_per_atom": -1.067, "structure_is_from": "the Materials Project"}, {"formula": "CH4", "space_group": "I-43m", "share_of_atoms": 0.089, "formation_energy_eV_per_atom": -0.258, "structure_is_from": "the Materials Project"}], "energy_above_that_mixture_meV_per_atom": 183}, "structure": {"cell": {"a": 5.162, "b": 9.988, "c": 10.626, "beta": 103.08}, "sites": [["C", "2a", 0.0509, 0, 0.2914], ["C", "2a", 0.0313, 0.4252, 0.4862], ["C", "2a", 0.0665, 0.6024, 0.7879], ["C", "2a", 0.0681, 0.5019, 0.5992], ["C", "2a", 0.1198, 0.2233, 0.796], ["C", "2a", 0.1308, 0.7869, 0.1766], ["C", "2a", 0.1849, 0.453, 0.398], ["C", "2a", 0.2518, 0.9016, 0.2673], ["C", "2a", 0.2413, 0.3516, 0.9773], ["C", "2a", 0.2579, 0.607, 0.6188], ["C", "2a", 0.3758, 0.5558, 0.4209], ["C", "2a", 0.4147, 0.6345, 0.5311], ["H", "2a", 0.0334, 0.6354, 0.8798], ["H", "2a", 0.1141, 0.8453, 0.5317], ["H", "2a", 0.137, 0.8852, 0.9938], ["H", "2a", 0.1321, 0.1162, 0.8166], ["H", "2a", 0.1478, 0.243, 0.6991], ["H", "2a", 0.1597, 0.3947, 0.3099], ["H", "2a", 0.2796, 0.7108, 0.1729], ["H", "2a", 0.3589, 0.8581, 0.3588], ["H", "2a", 0.3642, 0.745, 0.776], ["H", "2a", 0.4011, 0.9502, 0.2246], ["H", "2a", 0.436, 0.2128, 0.4508], ["H", "2a", 0.4977, 0.5723, 0.3516], ["O", "2a", 0.3381, 0.2881, 0.8876], ["N", "2a", 0.0214, 0.8384, 0.0463], ["N", "2a", 0.2521, 0.6662, 0.7346], ["S", "2a", 0.4427, 0.4341, 0.0979]], "relaxed_in": "r²SCAN+rVV10", "before_relaxation": {"source": "a measured one from the Crystallography Open Database", "space_group": "P2_1", "cell": {"a": 5.232, "b": 10.067, "c": 10.767, "beta": 102.13}, "sites": [["C", "2a", 0.0406, 0, 0.2882], ["C", "2a", 0.0407, 0.4262, 0.4911], ["C", "2a", 0.0734, 0.6007, 0.788], ["C", "2a", 0.0761, 0.5022, 0.6023], ["C", "2a", 0.1223, 0.2247, 0.8001], ["C", "2a", 0.1245, 0.7897, 0.1724], ["C", "2a", 0.1899, 0.4538, 0.403], ["C", "2a", 0.2397, 0.9019, 0.2632], ["C", "2a", 0.2424, 0.3513, 0.9781], ["C", "2a", 0.2609, 0.6056, 0.6197], ["C", "2a", 0.3762, 0.5559, 0.4237], ["C", "2a", 0.4147, 0.6332, 0.5308], ["H", "2a", 0.0331, 0.6236, 0.8673], ["H", "2a", 0.0845, 0.8565, 0.5234], ["H", "2a", 0.1111, 0.8648, 0.9907], ["H", "2a", 0.1202, 0.1276, 0.8141], ["H", "2a", 0.1378, 0.2418, 0.7114], ["H", "2a", 0.1661, 0.4029, 0.3271], ["H", "2a", 0.2604, 0.7209, 0.1684], ["H", "2a", 0.3295, 0.8625, 0.345], ["H", "2a", 0.3519, 0.7324, 0.7674], ["H", "2a", 0.3726, 0.9497, 0.2271], ["H", "2a", 0.4595, 0.2027, 0.4558], ["H", "2a", 0.4783, 0.5719, 0.3619], ["O", "2a", 0.3373, 0.2872, 0.8899], ["N", "2a", 0.0154, 0.842, 0.0454], ["N", "2a", 0.2551, 0.6646, 0.7341], ["S", "2a", 0.4406, 0.43, 0.0975]]}}, "measured": ["Measured at 173 K: a = 5.232 Å, b = 10.067 Å, c = 10.767 Å and β = 102.13° (Tan et al., Organic letters, 2017; COD 1545714). The relaxed volume is 3.8% smaller. In the measured cell, the relaxed fractional coordinates put every atom but H within 0.07 Å of its measured place, and every H within 0.25 Å. A measured place of H is often rough, above all where it was found with X-rays, which hardly see H and put it too near the atom that it is bonded to."], "notes_on_the_results": {"notes": ["DFT reaches this structure both by itself and after a learned potential has taken the relaxation's first steps. No distortion of lower symmetry was looked for, except any that an order of spins or orbitals brings, so the crystal may be unstable against one.", "The strongest bonds, judged by their lengths, form separate C₁₂H₁₂ON₂S groups, and the shortest contact between those is H–O at 2.34 Å. Between atoms other than H it is C–O at 2.97 Å.", "No moments survive from a start with parallel spins.", "The band gap is direct, at the zone-boundary point k = (0, 0, 0.5). Here k is in the reciprocal axes of the conventional cell."]}, "run_times": {"relaxation_and_ground_state": ["The learned potential PET-MAD, first guess at the structure, which DFT may not use (56 atoms): 32 s on 4 vCPUs (AMD EPYC).", "r²SCAN+rVV10 single point, 2 runs (56 atoms, 20 k-points, spin-polarised): 14 to 16 s each on 16 vCPUs (AMD EPYC).", "r²SCAN+rVV10 relaxation, 4 runs (56 atoms): from 23 s (12 k-points, 10 steps) to 40 s (20 k-points, 12 steps) on 16 vCPUs (AMD EPYC), summing to 1.9 min.", "r²SCAN+rVV10 single point with band energies, 3 runs (56 atoms, 20 k-points): from 17 s (bands at 20 k-points) to 26 s (bands at 34 k-points) on 16 vCPUs (AMD EPYC), summing to 64 s.", "Together these used 57 vCPU-minutes."]}}